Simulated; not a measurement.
{"material": "amorphous Sn₃₈Zn₃₂In₃₀ oxide", "family": "amorphous oxide semiconductors", "design": {"base": "In", "second": "Zn", "second_percent": 32, "third": "Sn", "third_percent": 38, "fourth": null, "fourth_percent": 0}, "nominal_atomic_percent": {"In": 11.86, "O": 60.47, "Sn": 15.02, "Zn": 12.65}, "method": "One cell of this glass, which learned potentials quenched from the melt and DFT then relaxed. One cell's values scatter about the glass's. Springs kept the hot anions from pairing. So fast a quench leaves more disorder than a real glass has, and the composition may really crystallise or unmix. VASP then calculated the cells in r²SCAN+rVV10 at one k-point, without spin. A cell counts as relaxed if no force is over 0.15 eV/Å. A learned potential proposes how the ions follow a strain or a field, and directions in which it slides are pinned. That can leave one cell's modulus a fifth too high. The moduli are Voigt's averages, an upper bound. Neighbours are counted within 1.32 times the cation's usual distance to its three nearest anions, and their means are over the cations. The mean bond length averages each kind of bond's median. The formation energy is from the elements' crystals and molecules, whose runs had their own cutoff and k-meshes, with no correction. The electrons' responses are plain r²SCAN's. The spectrum is of independent electrons on a finer mesh, with the empty bands raised by HSE06's shift. Tauc's line is fitted where α is 30,000 to 200,000 per cm, and no gap is given where it ends well below the cells' lowest transitions. The index is at 633 nm, from ε∞ in a finite field, with that spectrum's dispersion.", "check_against_measurements": {"summary": "Against measurements on dense films and bulk glasses of oxides and oxynitrides, this method's mean error, and its root-mean-square error in a change, were: density 1% low and 5% (45 cases); Young's modulus 18% low and 21% (29 cases); index 1% high and 3% (34 cases); dielectric constant κ 3% low and 37% (76 cases); Tauc gap 13% low and 23% (31 cases, and 1 with no value). Over amorphous materials of all sorts, they were 1% high and 2% for 50 bond lengths, and 1% high and 13% for 53 coordination numbers. No formation energy or thermal conductivity was compared.", "properties": {"density": {"bar": "met", "least_change_taken_as_resolved": "12%"}, "Young's modulus": {"bar": "missed, with an error in a change of 21% (23% among films), against a bar of 11% and 64% for predicting no change", "least_change_taken_as_resolved": "26%"}, "refractive index": {"bar": "missed, with an error in a change of 4.1% among films, against a bar of 3.5% and 19% for predicting no change", "least_change_taken_as_resolved": "7%"}, "dielectric constant κ": {"bar": "missed, with an error in a change of 37% (45% among films), against a bar of 15% and 90% for predicting no change", "least_change_taken_as_resolved": "57%"}, "mean bond length": {"bar": "missed, with an error in a change of 2.7% among films, against a bar of 2% and 22% for predicting no change", "least_change_taken_as_resolved": "4%"}, "mean coordination number": {"bar": "missed, with an error in a change of 13% (15% among films), against a bar of 10% and 69% for predicting no change", "least_change_taken_as_resolved": "17%"}}}, "atoms_in_the_cell": {"In": 12, "O": 60, "Sn": 15, "Zn": 12}, "density_g_per_cm3": 6.664, "youngs_modulus_gpa": 119.193, "mean_coordination": 5.564, "mean_bond_length_angstrom": 2.09, "formation_energy_ev_per_atom": -1.722, "bulk_modulus_gpa": 121.633, "shear_modulus_gpa": 44.586, "failures": [], "structure_from_the_learned_potential": {"cubic_cell_side_angstrom": 10.721, "positions_angstrom": {"In": [[5.399, 10.671, 7.852], [1.065, 8.362, 2.408], [1.611, 8.109, 9.148], [9.033, 3.224, 2.658], [6.67, 5.993, 1.869], [3.824, 6.026, 0.716], [5.43, 3.19, 2.073], [4.721, 2.671, 5.728], [3.475, 2.528, 9.894], [0.564, 2.383, 7.912], [9.282, 5.004, 7.852], [6.773, 0.75, 4.078]], "O": [[5.816, 1.149, 2.19], [1.693, 6.07, 5.402], [10.379, 8.845, 9.132], [2.122, 4.802, 0.585], [3.418, 1.354, 4.607], [6.256, 1.12, 6.177], [2.218, 10.047, 9.626], [0.467, 4.266, 6.76], [2.302, 7.669, 7.181], [8.246, 3.815, 6.405], [4.315, 7.121, 4.936], [9.333, 4.762, 3.954], [0.308, 9.991, 1.41], [3.183, 7.787, 10.613], [8.745, 1.671, 1.242], [9.321, 6.146, 9.787], [1.607, 2.077, 10.674], [3.451, 2.453, 1.767], [8.671, 9.969, 0.114], [2.711, 6.974, 2.634], [4.013, 9.843, 6.52], [8.825, 1.494, 4.174], [3.335, 9.881, 1.886], [0.347, 7.253, 0.695], [10.375, 9.978, 4.087], [7.291, 5.961, 7.781], [7.207, 0.702, 8.755], [4.787, 4.026, 10.428], [4.284, 5.934, 7.904], [6.291, 8.262, 6.502], [5.302, 7.569, 2.147], [7.3, 4.069, 1.741], [8.675, 9.7, 6.817], [9.298, 1.46, 7.175], [10.262, 1.094, 9.419], [5.561, 3.23, 7.627], [0.674, 9.678, 6.541], [3.491, 4.326, 5.652], [5.939, 6.245, 10.505], [7.847, 8.445, 9.054], [10.4, 3.804, 9.23], [1.733, 4.098, 3.533], [7.224, 6.311, 4.024], [0.996, 1.427, 5.995], [7.7, 3.557, 9.169], [4.85, 8.808, 8.765], [2.207, 9.025, 4.316], [4.56, 5.054, 2.554], [2.572, 3.183, 8.1], [0.439, 1.889, 2.844], [5.901, 9.582, 0.39], [9.759, 6.88, 6.567], [5.603, 9.53, 3.937], [10.707, 7.345, 3.873], [1.396, 6.0, 8.895], [8.244, 7.429, 1.63], [4.505, 0.764, 9.634], [10.389, 4.015, 1.191], [6.141, 3.1, 4.221], [7.897, 10.195, 2.745]], "Sn": [[9.289, 8.004, 10.656], [8.084, 7.763, 7.21], [9.73, 0.303, 2.523], [8.982, 10.381, 8.805], [9.984, 0.266, 5.714], [1.532, 3.157, 1.65], [3.932, 8.532, 3.346], [5.966, 4.836, 8.92], [4.306, 7.852, 6.999], [3.184, 5.517, 4.038], [0.327, 5.344, 10.494], [0.804, 7.914, 5.648], [7.448, 2.344, 7.493], [2.371, 5.099, 7.316], [3.936, 9.712, 10.59]], "Zn": [[6.275, 7.798, 4.647], [6.725, 8.891, 2.08], [6.196, 8.028, 9.917], [0.225, 4.79, 4.913], [2.401, 10.551, 5.754], [7.149, 0.401, 0.806], [3.851, 0.825, 2.736], [9.199, 2.716, 10.342], [7.44, 4.505, 4.84], [9.048, 6.685, 3.389], [0.874, 0.279, 10.589], [1.68, 2.318, 4.445]]}}, "structure_relaxed_by_dft": {"cubic_cell_side_angstrom": 10.69, "positions_angstrom": {"In": [[5.404, 10.607, 7.835], [1.088, 8.369, 2.416], [1.618, 8.087, 9.099], [9.034, 3.178, 2.653], [6.63, 5.993, 1.927], [3.797, 6.002, 0.715], [5.429, 3.16, 2.025], [4.675, 2.632, 5.743], [3.492, 2.505, 9.819], [0.556, 2.375, 7.879], [9.26, 5.013, 7.81], [6.733, 0.753, 4.063]], "O": [[5.869, 1.112, 2.083], [1.685, 6.051, 5.357], [10.372, 8.855, 9.16], [2.13, 4.762, 0.554], [3.397, 1.338, 4.598], [6.258, 1.101, 6.23], [2.243, 10.036, 9.542], [0.468, 4.251, 6.727], [2.3, 7.641, 7.148], [8.177, 3.823, 6.406], [4.325, 7.103, 4.919], [9.297, 4.742, 3.935], [0.28, 9.921, 1.352], [3.168, 7.754, 10.571], [8.625, 1.634, 1.232], [9.305, 6.153, 9.738], [1.632, 2.063, 10.606], [3.451, 2.414, 1.795], [8.598, 9.916, 0.234], [2.725, 6.949, 2.608], [3.957, 9.829, 6.559], [8.764, 1.492, 4.163], [3.296, 9.833, 1.865], [0.365, 7.21, 0.714], [10.506, 10.087, 4.008], [7.25, 5.976, 7.801], [7.197, 0.704, 8.884], [4.804, 3.966, 10.433], [4.274, 5.908, 7.897], [6.274, 8.281, 6.455], [5.37, 7.64, 2.21], [7.293, 4.073, 1.788], [8.624, 9.699, 6.797], [9.245, 1.454, 7.172], [10.228, 1.089, 9.419], [5.513, 3.204, 7.649], [0.623, 9.647, 6.525], [3.531, 4.341, 5.645], [5.897, 6.214, 10.517], [7.847, 8.459, 9.027], [10.363, 3.798, 9.183], [1.743, 4.069, 3.513], [7.198, 6.334, 4.069], [0.963, 1.43, 5.972], [7.658, 3.547, 9.182], [4.86, 8.745, 8.732], [2.214, 8.978, 4.332], [4.575, 5.047, 2.537], [2.579, 3.149, 8.038], [0.378, 1.89, 2.775], [5.88, 9.535, 0.35], [9.733, 6.874, 6.574], [5.447, 9.657, 4.012], [10.642, 7.398, 3.865], [1.399, 5.976, 8.858], [8.229, 7.377, 1.62], [4.569, 0.756, 9.647], [10.354, 3.98, 1.157], [6.092, 3.025, 4.21], [7.932, 9.931, 3.086]], "Sn": [[9.288, 7.978, 10.663], [8.044, 7.755, 7.177], [9.588, 0.214, 2.431], [8.977, 10.342, 8.796], [9.92, 0.281, 5.653], [1.543, 3.125, 1.628], [3.93, 8.515, 3.35], [5.935, 4.828, 8.911], [4.304, 7.821, 6.948], [3.193, 5.496, 4.021], [0.327, 5.325, 10.458], [0.807, 7.89, 5.633], [7.415, 2.343, 7.512], [2.368, 5.077, 7.275], [3.92, 9.662, 10.555]], "Zn": [[6.318, 7.939, 4.556], [6.802, 8.975, 1.961], [6.205, 7.965, 9.883], [0.228, 4.753, 4.876], [2.37, 10.526, 5.754], [6.956, 0.544, 0.4], [3.905, 0.779, 2.743], [9.186, 2.717, 10.335], [7.397, 4.486, 4.812], [9.013, 6.671, 3.395], [0.902, 0.267, 10.555], [1.632, 2.227, 4.361]]}}, "run_times": ["melt and quench on the learned potential PET-MAD-S 1.6 (with VASP's single points, to correct its pressure), 6 runs (99 to 101 atoms): 2,245 to 3,902 s each on 16 vCPUs (AMD EPYC, Intel Xeon).", "r²SCAN+rVV10 relaxation in VASP, 6 runs (99 to 101 atoms): 691 to 2,963 s each on 16 vCPUs (AMD EPYC, Intel Xeon).", "r²SCAN response to a field in VASP, 4 runs (99 to 101 atoms): 1,639 to 4,629 s each on 16 vCPUs (AMD EPYC, Intel Xeon).", "r²SCAN+rVV10 force constants in VASP, 4 runs (99 to 101 atoms): 1,855 to 2,652 s each on 16 vCPUs (AMD EPYC).", "r²SCAN+rVV10 elastic constants in VASP, 6 runs (99 to 101 atoms): 2,232 to 3,216 s each on 16 vCPUs (AMD EPYC, Intel Xeon).", "HSE06 levels in VASP, 4 runs (99 to 101 atoms): 214 to 348 s each on 16 vCPUs (AMD EPYC, Intel Xeon).", "r²SCAN optical spectrum in VASP, 4 runs (99 to 101 atoms): 1,733 to 2,744 s each on 16 vCPUs (AMD EPYC, Intel Xeon)."]}